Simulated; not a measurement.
{"formula": "Ba6RhIn", "space_group": "C2/m", "property": "relaxed structure and formation energy", "method": {"name": "r²SCAN+rVV10", "program": "dft", "known_error": "On layered crystals in our tests, it missed measured formation enthalpies by 0.08 eV per atom and volumes by 1.9% on average. Its competing phases and elements may have used any of our builds. Put on one zero, their energies agreed within 0.13 meV per atom in nine of ten, but about one magnetic run in fifty ended in another state."}, "notes": ["A learned potential took the relaxation's first steps, and DFT finished it. No distortion of lower symmetry was looked for, except any that an order of spins or orbitals brings, so the crystal may be unstable against one.", "The hull is built from a list of measured and predicted phases of these elements, in the same method. Most of those were relaxed by a learned potential and then loosely by DFT, which in a few left the potential's cell as it was.", "In our tests the cohesive energies of 22 transition metals missed by 0.4 eV per atom on average, and a compound carries its elements' errors in proportion.", "The states at the Fermi level are averaged over about 0.1 eV.", "A label such as Ba1 counts that element's sites, in the structure's order.", "The formation energy is relative to bcc Ba, fcc Rh and fcc In.", "Our list of phases has no other structure of this formula, so none was compared."], "caution": "Some of these results are doubtful; see the notes after them.", "structure": {"cell": {"a": 8.542, "b": 12.912, "c": 7.735, "beta": 105.1}, "sites": [["Ba", "4i", 0.271, 0, 0.8102], ["Ba", "8j", 0.1766, 0.1623, 0.2554], ["Rh", "2a", 0, 0, 0], ["In", "2d", 0, 0.5, 0.5]], "relaxed_in": "r²SCAN+rVV10", "before_relaxation": {"source": "a calculated one from the Alexandria database", "space_group": "C2/m", "cell": {"a": 8.509, "b": 13.204, "c": 7.969, "beta": 104.8}, "sites": [["Ba", "4i", 0.2618, 0, 0.7929], ["Ba", "8j", 0.1909, 0.1614, 0.2471], ["Rh", "2a", 0, 0, 0], ["In", "2d", 0, 0.5, 0.5]]}}, "values": {"formation_energy_eV_per_atom": -0.194, "energy_above_hull_meV_per_atom": 85, "cohesive_energy_eV_per_atom": 2.92, "band_gap_eV": 0.0, "states_at_fermi_level_per_eV_per_atom": 0.73, "unenhanced_sommerfeld_coefficient_mJ_per_K2_per_mol_of_atoms": 1.73, "density_g_per_cm3": 4.2, "volume_Å3_per_atom": 51.48, "magnetic_order": "antiferromagnetic", "kind_of_order_is_decided_in_this_method": true, "net_moment_μB_per_formula_unit": 0.0, "dimensions_of_bonding": 2, "is_polar": false, "nearest_neighbours_Å": {"Ba–Rh": 3.0, "Ba–In": 3.47}, "neighbours": {"Ba1": "1 Rh at 3.05 Å and 1 In at 3.47 Å (Rh–Ba–In 166°)", "Ba2": "1 Rh at 3.00 Å and 1 In at 3.59 Å (Rh–Ba–In 97°)", "Rh": "6 Ba (4 at 3.00 and 2 at 3.05 Å) [octahedron]", "In": "6 Ba (2 at 3.47 and 4 at 3.59 Å) [octahedron, angles 71 to 109°]"}, "lowest_mixture_of_other_formulas": [{"formula": "Ba28In11", "space_group": "Imm2", "share_of_atoms": 0.443, "formation_energy_eV_per_atom": -0.398, "structure_is_by_analogy": true}, {"formula": "Ba4Rh", "space_group": "P3_121", "share_of_atoms": 0.284, "formation_energy_eV_per_atom": -0.175, "structure_is_by_analogy": true}, {"formula": "Ba3Rh", "space_group": "C2/m", "share_of_atoms": 0.273, "formation_energy_eV_per_atom": -0.191, "structure_is_by_analogy": true}], "energy_above_that_mixture_meV_per_atom": 85}, "notes_on_the_results": {"notes": ["The strongest bonds, judged by their lengths, form layers, and the shortest contact between those is Ba–Ba at 4.31 Å.", "Only some starts reach its moments, and DFT often gives such a metal moments that the real one lacks, so this one's may not be real.", "In its magnetic order, a distortion strains the crystal by up to 1.6% and shifts atoms by up to 0.09 Å, which is averaged out in the structure that is given.", "The Ba–Ba contact of 4.31 Å isn't counted as a bond, but is at most 5% longer than the bonds in Ba metal, so the crystal's bonding may well be three-dimensional after all."]}, "run_times": {"relaxation_and_ground_state": ["The learned potential PET-MAD, first guess at the structure, which DFT may not use (8 atoms): 11 s on 4 vCPUs (Intel Xeon).", "r²SCAN+rVV10 single point, 2 runs (8 atoms): 16 s (84 k-points, light settings) and 29 s (3×3×3 k-mesh, spin-polarised) on 4 vCPUs (AMD EPYC).", "r²SCAN+rVV10 single point, 13 runs (spin-polarised, light settings): from 16 s (8 atoms, 84 k-points) to 2.1 min (16 atoms, 50 k-points) on 16 vCPUs (AMD EPYC), summing to 8.4 min.", "r²SCAN+rVV10 relaxation, 7 runs: from 21 s (8 atoms, 96 k-points, 7 steps) to 2.6 min (16 atoms, 50 k-points, spin-polarised, 7 steps) on 16 vCPUs (AMD EPYC), summing to 9.4 min.", "r²SCAN+rVV10 single point with band energies (16 atoms, 120 k-points, bands at 174 k-points, spin-polarised): 3.8 min on 16 vCPUs (AMD EPYC).", "Together these used 5.8 vCPU-hours."]}}